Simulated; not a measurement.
{"material": "amorphous SiO₂/largely crystalline HfO₂ with an oxide layer of 50% Mg and 50% V, at 3.6×10¹⁴ cations/cm²", "family": "thinner and thicker dipole layers between amorphous silica and largely crystalline hafnia", "design": {"dopant": "V", "codopant": "Mg", "share": 50, "cations": 4}, "added_cations_1e14_per_cm2": {"Mg": 1.81, "V": 1.81}, "method": "Learned potentials made this structure. NEP89 quenched the two films, and PET-MAD relaxed them, and then, with every mass set to 25 u, melted the middle of the stack at 5000 K, held it at 3200 K for 4.5 ps, cooled it to 1400 K in 9 ps and then to 100 K, and relaxed it. r²SCAN at 500 eV (PAW, Γ point, dipole correction) then relaxed it for up to 12 steps, towards 0.12 eV/Å. Atoms tagged 0 stayed where the potentials put them, and those tagged 2 moved as one body. The undoped stacks' and crystalline oxides' values were calculated beforehand in the DFT code, with the same PAW files. A threshold shift is the vacuum step of a blank, which is the same stack with a layer of HfO₂, less this stack's. The blank's layer has as many cations as this one. What HSE06 adds to the blank is taken from a blank with eight. No cell was tested for whether bonds still join the silica to the hafnia.", "check_against_measurements": "At this dose the method failed its check. With La, Al and Y, mean shifts from the blank were 0.165 V off, where predicting no shift gives 0.166, though the three came out in the measured order. From the stack with no layer, which wasn't the check's zero, they were 0.05 V off. The measured values were interpolated or scaled from other doses, and the other elements and quantities are unchecked at this one. Measured with Mg alone, in other stacks: −0.2 V (Ritzenthaler et al., ICICDT 2015) and −0.5 V (Sato et al., VLSI Symposium 2008), both at unknown doses. No measured shift was compared for V.", "limits": "There is no silicon channel, gate metal or fixed charge, and the layer was put at the interface by hand. The potentials have no explicit long-range electrostatics. PET-MAD's energies favour large dipoles more than r²SCAN's do, so it probably exaggerates differences between layers. The slab's free faces can set its gap. The melt's height is fixed by an assumed volume for each oxide, which the added thickness mostly repeats.", "note": "This is one small glass. Its step scatters from glass to glass by 0.6 to 1.2 V, depending on the layer, so only the mean of many is a prediction. A state's shares are as the DFT code divides it among the atoms, and another division would give other shares.", "zero_of_the_shifts": "The blank only adds HfO₂ to HfO₂, which should shift nothing, yet its vacuum step lies 0.21 ± 0.05 V from that of the stack with no layer, for an unknown cause. So the zero of these shifts is unsure by about that much, and those from the blank were mostly more negative than the measured ones. This layer's mean shift is negative from the blank and positive from the stack with no layer, so the calculation doesn't show which way it moves a threshold.", "threshold_shift_of_all_cells_V": {"mean": -0.188, "standard_error": 0.069, "cells": 125, "mean_from_the_stack_with_no_layer": 0.022}, "r2SCAN": {"vacuum_step_hafnia_less_silica_eV": -1.268, "slab_gap_eV": 1.768, "highest_filled_state_shares": {"O": 0.96, "Si": 0.0, "Hf": 0.04, "V": 0.0, "Mg": 0.0}, "lowest_empty_state_shares": {"O": 0.22, "Si": 0.0, "Hf": 0.04, "V": 0.74, "Mg": 0.0}, "threshold_shift_V": -0.303, "largest_force_left_eV_per_angstrom": 0.078, "dopants": {"Mg": {"effective_coordination_number": 4.44, "oxygen_bond_angstrom": 2.01, "share_of_its_oxygens_on_Si": 0.6, "share_of_its_oxygens_on_Hf": 0.7}, "V": {"effective_coordination_number": 4.05, "oxygen_bond_angstrom": 1.758, "share_of_its_oxygens_on_Si": 0.1, "share_of_its_oxygens_on_Hf": 0.9}}, "Si_O_Si_bridges": 41, "oxygens_on_one_Si": 14, "O_O_bonds": 0}, "structure_from_the_learned_potentials": {"cell_angstrom": [10.5, 10.5, 28.0], "elements": "O O O O O Si Si O O O O O O O Si O O Si O O O Si Si Si Si O O Si O O O Si O Si O O O O O O O Si O O O Si O Si O O Si Si O O Si O Si O O Si Si O O O Si O Si O O Si O Si Hf Hf Hf Hf Hf O O O O Hf O O Hf O Hf Hf Hf O O O O Hf O Hf O O O O O O O O O O O O O O O Hf Hf O Hf O Hf O O O Hf O Hf O O O O Hf O Hf O Hf Hf Hf O O O O O O O O O Hf V Mg O O V Mg O O O O O", "tags": "11101111001111100001111010001011000001101101100001000001001011000110000121212121212221212211122211122221221121121221221211112211111121221221221111111111111", "positions_angstrom": [[4.28, 9.857, 12.653], [2.556, 8.256, 11.019], [2.349, 4.56, 10.133], [6.349, 4.383, 5.906], [7.021, 8.964, 9.436], [5.288, 6.658, 13.82], [2.453, 2.994, 10.605], [5.302, 6.646, 12.181], [3.03, 7.819, 6.259], [0.044, 4.913, 8.637], [10.189, 0.386, 9.95], [7.072, 2.568, 12.696], [7.672, 10.041, 11.823], [7.002, 4.862, 11.443], [2.916, 9.696, 11.805], [4.617, 9.996, 6.427], [5.6, 1.878, 5.913], [1.66, 4.864, 8.693], [2.139, 3.711, 7.661], [3.744, 6.687, 14.339], [7.662, 7.448, 11.546], [6.179, 3.51, 11.753], [2.497, 9.063, 9.558], [7.954, 4.515, 6.171], [6.531, 6.371, 11.136], [3.749, 8.804, 8.608], [10.024, 2.492, 7.592], [2.183, 3.877, 6.04], [6.067, 2.714, 10.354], [4.959, 3.397, 7.986], [1.942, 10.326, 12.933], [10.06, 1.844, 10.538], [3.728, 3.622, 5.61], [8.817, 10.15, 6.307], [9.662, 0.844, 5.575], [1.021, 2.878, 5.445], [1.15, 9.013, 8.606], [4.72, 3.938, 12.416], [6.28, 6.524, 9.523], [2.187, 6.271, 8.098], [1.019, 2.436, 10.212], [3.531, 3.337, 13.384], [5.723, 0.973, 8.385], [9.467, 8.549, 10.138], [2.705, 10.484, 10.364], [6.803, 7.678, 8.458], [1.872, 5.429, 5.632], [10.202, 9.527, 9.089], [5.679, 7.827, 7.289], [10.35, 8.828, 16.755], [5.149, 3.364, 6.358], [10.038, 2.383, 5.965], [9.385, 9.998, 7.808], [8.171, 4.303, 7.786], [5.798, 0.552, 6.803], [3.654, 2.261, 9.854], [9.48, 3.697, 8.534], [8.848, 3.365, 5.425], [9.767, 1.722, 12.116], [4.233, 8.568, 7.094], [7.983, 8.863, 10.786], [9.055, 2.949, 9.903], [7.244, 10.468, 6.424], [8.555, 5.945, 5.654], [9.135, 7.288, 6.374], [2.45, 2.755, 12.239], [5.107, 2.291, 9.148], [8.223, 7.359, 7.732], [0.26, 7.228, 6.551], [1.817, 6.752, 6.587], [8.934, 8.699, 5.572], [1.423, 9.188, 17.072], [1.042, 1.288, 22.139], [4.858, 4.662, 18.409], [3.636, 3.038, 21.054], [8.48, 8.317, 18.154], [8.885, 6.538, 21.031], [1.056, 5.22, 16.711], [2.52, 4.786, 20.759], [6.468, 8.508, 18.105], [7.765, 4.788, 20.746], [8.432, 1.679, 13.716], [5.007, 3.042, 22.528], [7.449, 10.032, 22.564], [6.301, 1.286, 22.15], [8.956, 10.098, 18.897], [3.637, 6.539, 21.052], [6.984, 4.433, 16.066], [8.883, 10.037, 21.03], [2.194, 3.035, 22.575], [7.736, 10.351, 14.636], [1.068, 2.518, 17.529], [2.21, 7.88, 17.624], [6.302, 4.787, 22.148], [10.251, 3.037, 22.506], [1.046, 4.785, 22.141], [2.249, 9.578, 15.747], [4.259, 2.124, 14.137], [8.911, 4.573, 16.549], [5.046, 1.294, 20.569], [5.047, 8.288, 20.567], [7.45, 6.538, 22.562], [2.192, 6.538, 22.568], [3.727, 10.109, 18.892], [7.766, 8.287, 20.743], [10.294, 1.291, 20.549], [9.327, 0.844, 16.512], [6.165, 5.487, 14.59], [10.294, 8.292, 20.551], [1.78, 1.662, 14.878], [6.504, 5.453, 17.677], [6.303, 8.285, 22.146], [6.198, 9.011, 15.982], [7.45, 3.039, 22.564], [1.046, 8.289, 22.139], [3.948, 6.434, 18.979], [3.635, 10.041, 21.051], [5.006, 10.041, 22.523], [9.938, 2.839, 14.465], [2.191, 10.038, 22.572], [3.276, 0.321, 14.527], [8.139, 8.452, 16.168], [2.88, 1.371, 18.211], [3.873, 1.297, 16.577], [10.252, 6.539, 22.505], [5.006, 6.539, 22.527], [5.695, 3.097, 17.116], [2.884, 6.46, 16.108], [4.55, 7.929, 16.512], [1.039, 3.352, 15.533], [1.251, 10.497, 18.096], [10.042, 4.837, 18.097], [8.883, 3.038, 21.031], [10.052, 1.283, 18.376], [2.518, 1.29, 20.756], [10.294, 4.786, 20.553], [9.23, 3.058, 18.837], [2.521, 8.291, 20.758], [5.044, 4.792, 20.568], [6.464, 0.469, 17.102], [10.25, 10.043, 22.505], [7.765, 1.287, 20.753], [9.138, 6.517, 18.766], [4.439, 8.282, 18.483], [5.735, 1.584, 16.148], [6.191, 9.695, 13.041], [3.639, 3.044, 18.949], [5.278, 0.019, 14.975], [9.265, 9.956, 15.526], [0.831, 1.374, 13.196], [2.524, 4.196, 14.372], [10.15, 10.411, 14.224], [3.85, 5.004, 16.749], [7.092, 2.413, 15.26], [6.061, 8.066, 14.196]]}, "structure_after_r2SCAN": {"cell_angstrom": [10.5, 10.5, 28.0], "elements": "O O O O O Si Si O O O O O O O Si O O Si O O O Si Si Si Si O O Si O O O Si O Si O O O O O O O Si O O O Si O Si O O Si Si O O Si O Si O O Si Si O O O Si O Si O O Si O Si Hf Hf Hf Hf Hf O O O O Hf O O Hf O Hf Hf Hf O O O O Hf O Hf O O O O O O O O O O O O O O O Hf Hf O Hf O Hf O O O Hf O Hf O O O O Hf O Hf O Hf Hf Hf O O O O O O O O O Hf V Mg O O V Mg O O O O O", "tags": "11101111001111100001111010001011000001101101100001000001001011000110000121212121212221212211122211122221221121121221221211112211111121221221221111111111111", "positions_angstrom": [[4.437, 9.617, 12.597], [2.556, 8.212, 10.989], [2.38, 4.582, 10.124], [6.349, 4.383, 5.906], [7.032, 8.957, 9.46], [5.608, 6.385, 13.844], [2.518, 3.024, 10.606], [5.455, 6.47, 12.207], [3.03, 7.819, 6.259], [0.044, 4.913, 8.637], [10.253, 0.396, 9.887], [7.277, 2.473, 12.619], [7.786, 10.029, 11.869], [7.172, 4.795, 11.381], [3.049, 9.606, 11.776], [4.617, 9.996, 6.427], [5.6, 1.878, 5.913], [1.66, 4.864, 8.693], [2.139, 3.711, 7.661], [4.088, 6.35, 14.393], [7.697, 7.446, 11.536], [6.35, 3.439, 11.735], [2.496, 9.054, 9.552], [7.954, 4.515, 6.171], [6.64, 6.292, 11.11], [3.749, 8.804, 8.608], [10.024, 2.492, 7.592], [2.183, 3.877, 6.04], [6.169, 2.688, 10.317], [4.959, 3.397, 7.986], [2.166, 10.302, 12.928], [10.175, 1.84, 10.498], [3.728, 3.622, 5.61], [8.817, 10.15, 6.307], [9.662, 0.844, 5.575], [1.021, 2.878, 5.445], [1.15, 9.013, 8.606], [4.9, 3.848, 12.44], [6.329, 6.501, 9.517], [2.187, 6.271, 8.098], [1.118, 2.43, 10.152], [3.676, 3.233, 13.368], [5.723, 0.973, 8.385], [9.499, 8.546, 10.145], [2.809, 10.45, 10.37], [6.803, 7.678, 8.458], [1.872, 5.429, 5.632], [10.202, 9.527, 9.089], [5.679, 7.827, 7.289], [10.724, 8.537, 16.711], [5.149, 3.364, 6.358], [10.038, 2.383, 5.965], [9.385, 9.998, 7.808], [8.171, 4.303, 7.786], [5.798, 0.552, 6.803], [3.728, 2.275, 9.896], [9.48, 3.697, 8.534], [8.848, 3.365, 5.425], [9.964, 1.586, 12.062], [4.233, 8.568, 7.094], [8.026, 8.856, 10.783], [9.132, 2.945, 9.925], [7.244, 10.468, 6.424], [8.555, 5.945, 5.654], [9.135, 7.288, 6.374], [2.526, 2.789, 12.231], [5.153, 2.3, 9.15], [8.223, 7.359, 7.732], [0.26, 7.228, 6.551], [1.817, 6.752, 6.587], [8.934, 8.699, 5.572], [1.796, 8.912, 17.042], [1.529, 0.985, 22.081], [5.355, 4.37, 18.35], [4.123, 2.735, 20.996], [8.904, 8.003, 18.071], [9.372, 6.235, 20.973], [1.459, 4.948, 16.779], [3.007, 4.483, 20.7], [6.895, 8.223, 18.037], [8.252, 4.486, 20.688], [8.571, 1.377, 13.549], [5.494, 2.739, 22.47], [7.936, 9.729, 22.506], [6.788, 0.983, 22.092], [9.378, 9.77, 18.849], [4.124, 6.236, 20.993], [7.468, 4.12, 15.975], [9.37, 9.734, 20.972], [2.681, 2.732, 22.517], [8.052, 10.083, 14.643], [1.422, 2.282, 17.567], [2.595, 7.6, 17.571], [6.789, 4.484, 22.09], [10.738, 2.734, 22.448], [1.533, 4.482, 22.083], [2.604, 9.391, 15.74], [4.384, 1.941, 13.988], [9.452, 4.122, 16.48], [5.534, 0.991, 20.511], [5.534, 7.985, 20.509], [7.937, 6.235, 22.504], [2.679, 6.235, 22.51], [4.157, 9.848, 18.822], [8.253, 7.984, 20.685], [10.781, 0.988, 20.491], [9.754, 0.561, 16.46], [6.575, 5.231, 14.546], [10.781, 7.989, 20.493], [1.997, 1.472, 14.946], [7.019, 5.144, 17.577], [6.79, 7.982, 22.088], [6.575, 8.77, 15.931], [7.937, 2.736, 22.506], [1.533, 7.986, 22.08], [4.419, 6.141, 18.913], [4.122, 9.738, 20.992], [5.493, 9.738, 22.464], [10.129, 2.478, 14.374], [2.678, 9.735, 22.514], [3.539, 0.167, 14.495], [8.513, 8.155, 16.086], [3.259, 1.109, 18.189], [4.262, 1.131, 16.536], [10.74, 6.236, 22.447], [5.493, 6.236, 22.469], [6.191, 2.819, 17.102], [3.212, 6.076, 16.137], [4.945, 7.698, 16.472], [1.156, 3.11, 15.552], [1.637, 10.212, 18.082], [10.482, 4.504, 18.141], [9.37, 2.736, 20.973], [10.428, 0.971, 18.325], [3.005, 0.987, 20.698], [10.781, 4.483, 20.495], [9.598, 2.743, 18.827], [3.008, 7.988, 20.7], [5.531, 4.489, 20.51], [6.817, 0.187, 17.093], [10.737, 9.74, 22.446], [8.252, 0.984, 20.695], [9.571, 6.204, 18.714], [4.868, 8.004, 18.423], [6.089, 1.303, 16.152], [6.304, 9.436, 13.034], [4.11, 2.75, 18.896], [5.597, -0.181, 14.898], [9.616, 9.669, 15.464], [0.999, 1.297, 13.235], [2.695, 4.023, 14.454], [10.452, 10.053, 14.125], [4.313, 4.696, 16.728], [7.378, 2.126, 15.149], [6.362, 7.814, 14.173]]}, "run_times": ["melt and quench of 2 cells with the learned potential PET-MAD, 64 runs (155 atoms): 1,816 to 5,618 s each on 4 vCPUs (AMD EPYC, Intel Xeon).", "r²SCAN relaxation, 128 runs (155 atoms): 90 to 798 s each on 16 vCPUs (AMD EPYC, Intel Xeon).", "HSE06 single point, 4 runs (155 atoms): 434 to 780 s each on 16 vCPUs (AMD EPYC)."]}